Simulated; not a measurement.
{"step": "SiBr* + H* → HBr* + Si*", "face": "C54-TiSi₂(111)", "about": "Part of a network of reactions for the thermal atomic layer deposition of TiSi2 on itself. The slab was cut from the crystal at rev-vdW-DF2's lattice (a = 4.805, b = 8.267, c = 8.541 Å), and is 6.9 Å thick, with its lowest 42% of atoms held and Si outermost. In rev-vdW-DF2 it had the lowest surface energy of 26 endings of 9 low-index faces that aren't polar, each in its smallest cell, at chemical potentials midway between those of the film's equilibria with its two neighbouring solids. In rev-vdW-DF2's tests of this slab with Cl, CO and an adatom, a finer k-mesh than the energies' moved an energy of adsorption by up to 0.01 eV (1.1%), a wider cell (where the site was the same) by 0.006 eV (0.5%), and more held layers by 0.04 eV (3.5%), where the percentages are of those energies' mean size. The film is taken to be this form of the crystal, though it may grow in another, or be amorphous.", "method": "Plane-wave PAW DFT in our DFT code. rev-vdW-DF2 made the structures and vibrations, from starts that learned potentials proposed, and r²SCAN+rVV10, optB88-vdW and RPBE are single points on those structures. optB88-vdW is close kin to rev-vdW-DF2, so their agreement shows little, and RPBE has no dispersion, so it binds large fragments too weakly. A star marks what is adsorbed. Each fragment is alone in its cell on a clean face, where a film that grows is crowded and rough. Energies are electronic, with no zero-point energy unless they say so. The slab is Ti24Si48, with its lowest 30 atoms held, in a cell of 1.36 nm² by 22.5 Å, with a dipole correction. Its k-mesh is 2×2 shifted for structures and 3×3 for energies, which are extrapolated from a Gaussian smearing of 0.2 eV. Each energy had a search for lower electronic states. rev-vdW-DF2's also tested for a magnet, and the other methods have spin only where it found one. Wavenumbers are with the slab held still, so by the reduced mass the stretch of a bond to one of its atoms is too low, by up to about half where that atom is much the lighter. Reactants and products are each at their lowest found, and apart, from runs that aren't among those timed here. Atoms count as bonded within 1.22 times the sum of their covalent radii plus 0.1 Å, and hollows of different stacking aren't told apart.", "search": "The learned potential PET-MAD began 36 scans and 80 guesses with the bonds half made, and refined the lowest, which it also tried at 24 other places. Another learned potential climbed from 32 copies of the lowest tops. DFT tried 2 of the lowest paths, and a lower one may exist. Moves between sites and conformers are taken to be faster than the step. One calculator jumped between all these structures, which is the likely cause of any warning on its trajectory's energy.", "known_errors": ["Against 15 barriers of small molecules on Ru, Rh, Ir and NiAl, derived from measurements (three are those of functionals that match molecular beams, one of them RPBE), the mean absolute error was 0.41 eV (46% of the mean size) in rev-vdW-DF2, 0.50 (55%) in r²SCAN+rVV10, 0.35 (39%) in optB88-vdW and 0.16 (18%) in RPBE. On average rev-vdW-DF2 put the 7 from the gas 0.56 eV (77%) too low, the 5 splittings on the surface 0.29 eV (31%) too low and the 3 recombinations 0.28 eV (22%) too high. In rev-vdW-DF2, 29 differences between them of over 0.2 eV (0.87 on average) were 58% off, and 86% had the right sign. So rev-vdW-DF2 missed our pass mark (0.2 eV and 25%, with differences under 50% off and 85% right in sign). RPBE met it. Trends between faces are barely tested. No measured case had a halogen, a precursor or a large ligand, or was on Mo or a silicide.", "A random 162 steps were searched again on PET-MAD alone, about three times as hard and from another seed. In rev-vdW-DF2 its top was over 0.1 eV lower (about 14% of a typical barrier) in 24, and that much higher in 11. Only 10 of the lower ones were converged saddles that lead to the products, and those were at most 0.5 eV lower.", "As a test of the program alone, VASP made r²SCAN+rVV10 single points on the same structures for 1099 steps of smaller fragments without spin. Its barriers differed from our DFT code's by a mean 0.004 eV (0.6% of their mean size), and by at most 0.03."], "outcome": "On the lowest proposed path DFT couldn't converge this step's saddle, so the barrier is only an estimate, which may be too high or too low. The top is no stationary point: DFT relaxed it with its reacting coordinates held where PET-MAD's path was highest, and with springs on any other bond within the adsorbate that was about to part. ", "reaction_energy_eV": {"rev-vdW-DF2": 1.13, "r²SCAN+rVV10": 1.15, "optB88-vdW": 1.06, "RPBE": 0.92, "range": "0.23 eV, 22% of their mean size (0.09 eV without RPBE)", "signs": "agree"}, "in_rev-vdW-DF2": {"apart": {"SiBr*": "Si to 3 Si and 2 Ti", "H*": "H to 1 Si and 1 Ti", "HBr*": "no bond to the slab", "Si*": "Si to 3 Si and 2 Ti"}, "at_the_top": {"bonds_to_the_slab_Å": {"Si1–Si(s)": [2.34, 2.35, 2.51], "Si1–Ti(s)": [2.84, 2.93], "H3–Si(s)": [1.87]}, "own_bonds_Å": {"Br2–H3": 1.72}, "bader_charge_e": -0.49, "bader_charges_e": {"Si1": -0.12, "Br2": -0.34, "H3": -0.03}, "work_function_eV": {"clean": 4.68, "with_it": 4.95}, "d_band_centre_of_the_bonded_atoms_when_clean_eV": 1.08, "largest_move_of_a_slab_atom_Å": 0.37, "wavenumbers_cm-1": "500i 35 81 145 169 229 320 368 720", "structure_Å": "Si1 0.00 0.00 0.96; Br2 -3.47 0.18 2.19; H3 -3.24 1.13 0.77; Ti(s) 0.85 0.69 -1.76; Ti(s) -2.17 0.02 -0.86; Si(s) -0.38 -1.68 -0.63; Si(s) 1.91 -1.37 0.07; Si(s) -0.67 2.11 0.17; Si(s) -3.19 2.32 -0.67"}}, "notes_on_the_results": {"doubts": ["Si* moves an atom of the slab by 0.77 Å, so it doesn't simply lie on the face as that was cut."]}, "run_times": ["a search for a fragment's poses with the learned potential PET-MAD (74 atoms): 145 s on 16 vCPUs (AMD EPYC).", "a search for a step's saddles with the learned potential PET-MAD (75 atoms): 3,134 s on 16 vCPUs (AMD EPYC).", "rev-vdW-DF2 search for a saddle and its ends in our DFT code, with the learned potential PET-MAD choosing the steps (75 atoms): 2,379 s on 16 vCPUs (AMD EPYC).", "rev-vdW-DF2 relaxation of a slab in our DFT code (72 atoms): 25 s on 16 vCPUs (AMD EPYC).", "rev-vdW-DF2 single point on a slab in our DFT code, with a search for lower electronic states, 3 runs (72 to 75 atoms): 15 to 176 s each on 16 vCPUs (AMD EPYC).", "r²SCAN+rVV10 single point on a slab in our DFT code, with a search for lower electronic states, 2 runs (72 to 75 atoms): 68 to 147 s each on 16 vCPUs (AMD EPYC).", "optB88-vdW single point on a slab in our DFT code, with a search for lower electronic states, 2 runs (72 to 75 atoms): 23 to 41 s each on 16 vCPUs (AMD EPYC).", "RPBE single point on a slab in our DFT code, with a search for lower electronic states, 2 runs (72 to 75 atoms): 31 to 39 s each on 16 vCPUs (AMD EPYC).", "searches for saddles and their ends with a learned potential, and not DFT (75 atoms): 32 s on one shared H100.", "rev-vdW-DF2 force constants of an adsorbate by finite differences in our DFT code (75 atoms): 269 s on 16 vCPUs (AMD EPYC)."]}